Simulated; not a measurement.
{"formula": "SrCrFeP2", "space_group": "I-4m2", "property": "band gap", "method": {"name": "HSE06, without phonons or spin–orbit coupling", "program": "dft", "known_error": "In our tests HSE06 and r²SCAN disagreed on which magnets are half-metals, as on Co₂MnSi and Co₂FeSi, and we have no test of one spin's gap against measurement."}, "notes": ["The run keeps the crystal's symmetry, so it could miss a gap that needs orbitals or charges to order.", "HSE06 exaggerates a metal's splitting of the spins, and can make a half-metal of one that really has no such gap, or no moments.", "The remaining notes are on the crystal's structure and ground state.", "r²SCAN puts the magnetic metals Cr, Fe and Co too low in energy beside many of their compounds, so one that has been made can seem unstable, most of all where that element is among its competing phases.", "r²SCAN can give a metal moments that are too large, or that the real one lacks, and can choose the wrong order."], "structure": {"cell": {"a": 3.888, "c": 12.352}, "sites": [["Sr", "2a", 0, 0, 0], ["Cr", "2c", 0, 0.5, 0.25], ["Fe", "2d", 0, 0.5, 0.75], ["P", "4e", 0, 0, 0.3584]], "relaxed_in": "r²SCAN", "starting_structure": "a calculated one from the Alexandria database"}, "values": {"band_gap_eV": 0.0, "gap_of_one_spin_eV": 1.44}, "ground_state": {"method": "r²SCAN", "program": "dft", "energy_above_hull_meV_per_atom": 13, "band_gap_eV": 0.0, "magnetic_order": "ferrimagnetic"}, "notes_on_the_results": {"notes": ["It is a half-metal in HSE06: the spin of the negative moments has a gap of 1.44 eV, with the Fermi level about 1.0 eV above the gap's lower edge.", "In r²SCAN it is a half-metal too."]}, "run_times": {"this_property": ["HSE06 single point with band energies (5 atoms, 147 k-points, bands at 9 k-points, spin-polarised): 36 s on 16 vCPUs (Intel Xeon).", "HSE06 single point (5 atoms, 147 k-points, spin-polarised): 27 s on 16 vCPUs (Intel Xeon).", "Together these used 17 vCPU-minutes."]}}